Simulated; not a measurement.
{"formula": "KMnF3", "space_group": "Pm-3m", "property": "the elastic constants, and the bulk, shear and Young's moduli", "method": {"name": "small strains, starting from the crystal as relaxed in optB88-vdW", "program": "VASP 6.6.1", "run_in": "optB88-vdW", "as_run": ["VASP strained the relaxed crystal, in optB88-vdW."], "in_general": "The cell is strained slightly along each independent direction, its atoms are relaxed, and the elastic constants are read from the stresses, in the ground state's own method and magnetic order. The moduli are Hill's means for a dense polycrystal at 0 K. They say how a perfect crystal gives at first, and nothing of when it yields or breaks. Our DFT code, VASP or ABINIT gives the forces and stresses, and our own scripts fit the constants to them. Outside our DFT code they also relax the atoms, and they correct VASP's stress for its cutoff."}, "notes": ["VASP strained the relaxed crystal, in optB88-vdW."], "values": {"bulk_modulus_in_GPa": 68, "shear_modulus_in_GPa": 29, "Young's_modulus_in_GPa": 77}, "structure": {"cell": {"a": 4.194}, "sites": [["K", "1a", 0, 0, 0], ["Mn", "1b", 0.5, 0.5, 0.5], ["F", "3c", 0, 0.5, 0.5]], "relaxed_in": "optB88-vdW", "starting_structure": "a measured one from the Crystallography Open Database"}, "notes_on_the_results": {"notes": ["Elastic constants in GPa (atoms relaxed under strains of about 1%): C₁₁ = 119, C₁₂ = 42.4, C₄₄ = 24.6.", "A polycrystal, by Hill's mean: bulk modulus 68.1 GPa, shear modulus 29.5 GPa, Young's modulus 77.3 GPa, Poisson's ratio 0.31."]}, "run_times": {"this_calculation": ["The learned potential PET-OMat, finite-difference Hessian to precondition DFT's relaxation, 3 runs (10 atoms): 1 to 2 s each on 4 vCPUs (AMD EPYC), summing to 5 s.", "VASP, optB88-vdW relaxation in a fixed cell for the elastic constants, 3 runs (10 atoms, 5×5×5 k-mesh, spin-polarised, 1 step): 85 s to 3.5 min each on 16 vCPUs, summing to 8.3 min.", "Together these used 2.2 vCPU-hours."]}}